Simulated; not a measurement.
{"formula": "La2Rh4InGe3", "space_group": "P-4m2", "property": "orbital make-up of the electronic states", "method": {"name": "r²SCAN, with Löwdin's projections of the states", "program": "our DFT code", "known_error": "In our tests on 61 crystals, our DFT code and VASP agreed within 0.05 eV on a centre and 1 point on a share nine times in ten, but another choice of orbitals often changes a share by 10 to 60% of itself, and typically moves a centre by 0.1 eV, or by 0.3 for an early metal's d and 0.7 for a metal's p."}, "notes": ["Our DFT code projects the states on free atoms' orbitals, made orthogonal by Löwdin's method, and our own script averages over energy, so counts and shares are approximate.", "A shell's centre is the mean energy of the middle 80% of its filled states, over all its element's atoms, and its marks are the means around their 10% and 90% points. Its count includes its share of the bonds, so a formally empty shell has one too.", "Energies are from the Fermi level, and states are counted down to −12 eV, or −17 for La 5d, In 5s, In 5p, Ge 4s and Ge 4p. A shell may have gaps between its marks, so its centre is a mean and needn't be a level. Weight in a distant band can pull a mark far out, and the centre too.", "Densities of states are of both spins, and are converged to about 5%, except beside narrow peaks and in dips. Those at the Fermi level are averaged over about 0.1 eV, so beside a steep edge they take in its tail.", "The rest of the states lies in shells that aren't named, such as most elements' outer s, or in no orbital, as between the atoms. Most metals' empty p shells aren't projected on, so their neighbours' counts and shares take in part of that weight.", "The d shell of La is wide enough to take in part of the neighbours' states, so its weight in the filled states and at the Fermi level can be too high.", "The f shell of La is empty in the free atom, so its count is mixed in from other states, and its weight in the filled states and at the Fermi level depends much on the projection.", "These states are calculated without spin–orbit coupling, which would split In 5p."], "values": {"filled_shells": {"La 5d": {"electrons_per_atom": 2.0, "centre_eV": -2.63, "lower_mark_eV": -7.4, "upper_mark_eV": -0.3}, "La 4f": {"electrons_per_atom": 0.2, "centre_eV": -1.84, "lower_mark_eV": -4.5, "upper_mark_eV": -0.2}, "Rh 4d": {"electrons_per_atom": 8.4, "centre_eV": -2.66, "lower_mark_eV": -4.5, "upper_mark_eV": -1.3}, "In 5s": {"electrons_per_atom": 1.1, "centre_eV": -6.05, "lower_mark_eV": -8.7, "upper_mark_eV": -1.8}, "In 5p": {"electrons_per_atom": 1.9, "centre_eV": -3.37, "lower_mark_eV": -8.7, "upper_mark_eV": -0.4}, "Ge 4s": {"electrons_per_atom": 1.3, "centre_eV": -9.15, "lower_mark_eV": -10.0, "upper_mark_eV": -4.6}, "Ge 4p": {"electrons_per_atom": 2.7, "centre_eV": -3.39, "lower_mark_eV": -5.3, "upper_mark_eV": -0.7}}, "states_at_the_fermi_level_per_eV_per_atom": 0.66, "mean_states_per_eV_per_atom_in_ranges_from_the_fermi_level": {"−1.5 to 0 eV": 0.55, "−0.3 to 0 eV": 0.63, "0 to 0.3 eV": 0.6, "0 to 1.5 eV": 0.55}, "shares_at_the_fermi_level_percent": {"Rh 4d": 33, "La 5d": 25, "Ge 4p": 22, "In 5p": 8, "La 4f": 3, "Ge 4s": 3, "In 5s": 1, "the rest": 6}, "states_at_the_fermi_level_per_eV_per_atom_of_its_element": {"La 5d": 0.82, "La 4f": 0.1, "Rh 4d": 0.54, "In 5s": 0.058, "In 5p": 0.54, "Ge 4s": 0.056, "Ge 4p": 0.48}}, "structure": {"cell": {"a": 4.286, "c": 10.502}, "sites": [["La", "2g", 0, 0.5, 0.2465], ["Rh", "1a", 0, 0, 0], ["Rh", "1b", 0.5, 0.5, 0], ["Rh", "2g", 0, 0.5, 0.6456], ["In", "1c", 0.5, 0.5, 0.5], ["Ge", "1d", 0, 0, 0.5], ["Ge", "2g", 0, 0.5, 0.878]], "relaxed_in": "r²SCAN", "starting_structure": "a calculated one from the Alexandria database"}, "ground_state": {"method": "r²SCAN", "program": "our DFT code", "energy_above_hull_meV_per_atom": 34, "magnetic_order": "none"}, "notes_on_the_results": {"notes": ["Within 1.5 eV of the Fermi level the density of states, per eV and atom and averaged over about 0.1 eV, is highest (0.84) at the lower end of that range. Within 1.5 eV of the Fermi level it is lowest (0.39) at +1.25 eV."]}, "run_times": {"this_property": ["Our DFT code, r²SCAN single point with density of states (10 atoms, 256 k-points, 1,575-point k-mesh for the density of states): 33 s on 16 vCPUs (AMD EPYC)."]}}